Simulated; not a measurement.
{"formula": "Cs2UCl2F4", "space_group": "C2/m", "property": "Bader charges", "method": {"name": "r²SCAN+U (U = 1 eV on uranium), with Bader's analysis of the density", "program": "our DFT code", "known_error": "In our tests on over 100 crystals, our DFT code's and VASP's mean charges of an element differed by 0.01 e in the median, and by about 0.3 e at most, in perchlorates, where our DFT code's match a calculation with all the electrons."}, "notes": ["A Bader charge is not an oxidation state: in a salt it's usually smaller, and in an alloy it also counts how the atoms share the space.", "Our own script averages the atoms' charges, and gives any maximum of the density on a bond between two like atoms of a non-metal or metalloid to those atoms.", "The values leave out spin–orbit coupling.", "The remaining notes are on the crystal's structure and ground state.", "The ground state's moments on uranium are the spins alone, without the orbital moments that spin–orbit coupling brings. The real moments on uranium, and their order, may be quite different, or they may vanish.", "In our tests on UO₂, CeO₂ and CeF₃, the gap in r²SCAN+U was about 1 to 3 eV too narrow (against the measured gaps in Chen and Kaltsoyannis, J. Phys. Chem. C 126, 11426, 2022; Lukens et al., Chemical Science, 2023; and Itoh et al., Journal of Luminescence, 2009).", "With spin–orbit coupling a gap in r²SCAN+U is usually too narrow, so it needn't be nearer the real one than the gap without.", "r²SCAN+U can choose the wrong magnetic order, or give one to a crystal that really has none."], "caution": "The crystal's structure or ground state is in some doubt; see the notes after the results.", "values": {"mean_charges_e": {"Cs": 0.91, "U": 2.72, "Cl": -0.77, "F": -0.75}, "mean_basin_volumes_Å3": {"Cs": 37.7, "U": 18.2, "Cl": 36.8, "F": 18.7}}, "structure": {"cell": {"a": 13.425, "b": 6.792, "c": 5.392, "beta": 93.89}, "sites": [["Cs", "4i", 0.3587, 0, 0.3412], ["U", "2a", 0, 0, 0], ["Cl", "4i", 0.1854, 0, 0.8125], ["F", "8j", 0.0477, 0.2339, 0.2467]], "relaxed_in": "r²SCAN+U (U = 1 eV on uranium)", "starting_structure": "a calculated one from the Alexandria database"}, "ground_state": {"method": "r²SCAN+U", "program": "our DFT code", "energy_above_hull_meV_per_atom": 55, "magnetic_order": "ferromagnetic", "kind_of_order_is_decided_in_this_method": false}, "notes_on_the_results": {"notes": ["The remaining notes are on the crystal's structure and ground state.", "The magnetic order is undecided, since the lowest states are too close to rank with confidence."]}, "run_times": {"this_property": ["Our DFT code, r²SCAN+U single point with Bader charges (9 atoms, 160 k-points, spin-polarised): 15 s on 16 vCPUs (Intel Xeon)."]}}